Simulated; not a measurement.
{"formula": "AgMgGe2O6", "space_group": "C2/c", "property": "electric field gradients and quadrupole couplings", "method": {"name": "r²SCAN", "program": "dft", "known_error": "In our tests on 74 crystals, none a known magnet or with a U, 83 quadrupole couplings lay typically 10% from the measured ones, but small ones can be far off, and in four salts with nearly degenerate d orbitals Fe's Mössbauer splittings were mostly 1.6 to 3 times too large."}, "notes": ["The gradients are for atoms at rest. Vzz is the tensor's principal value of largest size. A coupling is the size of eQVzz/h, for the isotope's tabulated quadrupole moment Q (Stone, IAEA, INDC(NDS)-0833, 2021). A site's number counts its element's sites in the structure's order.", "The gradients are those of the magnetic state, whose order, uneven filling of the orbitals or slight distortion can give a site a gradient or an asymmetry that the structure's symmetry forbids. Where it makes a site's atoms differ, the largest is given. An NQR line leaves out the hyperfine field of that order, which would split it.", "The remaining notes are on the crystal's structure and ground state.", "r²SCAN can choose the wrong magnetic order, or give one to a crystal that really has none."], "caution": "Some of these results are doubtful; see the notes after them.", "structure": {"cell": {"a": 9.822, "b": 9.718, "c": 5.148, "beta": 101.56}, "sites": [["Ag", "4e", 0, 0.0961, 0.25], ["Mg", "4e", 0, 0.7248, 0.25], ["Ge", "8f", 0.1983, 0.4093, 0.2954], ["O", "8f", 0.1141, 0.279, 0.1097], ["O", "8f", 0.1203, 0.1099, 0.6416], ["O", "8f", 0.1485, 0.4336, 0.6102]], "relaxed_in": "r²SCAN", "starting_structure": "a calculated one from the Alexandria database"}, "values": {"sites": {"Ag": {"Vzz_1e21_V_per_m2": 15.3, "asymmetry": 0.11}, "Mg": {"Vzz_1e21_V_per_m2": -3.44, "asymmetry": 0.07, "Vzz_axis": "towards a neighbouring O", "isotope": "25Mg", "quadrupole_coupling_size_MHz": 16.6, "highest_NQR_line_MHz": 4.97}, "Ge": {"Vzz_1e21_V_per_m2": -9.59, "asymmetry": 0.61, "isotope": "73Ge", "quadrupole_coupling_size_MHz": 45.4, "highest_NQR_line_MHz": 7.34}, "O1": {"Vzz_1e21_V_per_m2": 10.9, "asymmetry": 0.5, "isotope": "17O", "quadrupole_coupling_size_MHz": 6.74, "highest_NQR_line_MHz": 1.94}, "O2": {"Vzz_1e21_V_per_m2": 8.63, "asymmetry": 0.5, "isotope": "17O", "quadrupole_coupling_size_MHz": 5.34, "highest_NQR_line_MHz": 1.53}, "O3": {"Vzz_1e21_V_per_m2": -10.7, "asymmetry": 0.94, "isotope": "17O", "quadrupole_coupling_size_MHz": 6.65, "highest_NQR_line_MHz": 1.78}}}, "ground_state": {"method": "r²SCAN", "program": "dft", "energy_above_hull_meV_per_atom": 85, "magnetic_order": "antiferromagnetic"}, "notes_on_the_results": {"notes": ["Where the asymmetry is near 1, Vzz's sign and axis say little.", "The remaining notes are on the crystal's structure and ground state.", "Without a U, the gap in r²SCAN of a compound with moments on an open d shell can be several times too narrow."]}, "run_times": {"this_property": ["r²SCAN single point with electric field gradients (40 atoms, 80 k-points, spin-polarised): 38 s on 16 vCPUs (AMD EPYC)."]}}